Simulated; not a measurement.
{"material": "amorphous SiO₂/largely crystalline HfO₂ with an oxide layer of 50% Ce and 50% Nb", "family": "dipole layers between amorphous silica and largely crystalline hafnia", "design": {"dopant": "Nb", "codopant": "Ce", "share": 50}, "added_cations_1e14_per_cm2": {"Ce": 3.63, "Nb": 3.63}, "method": "Learned potentials made this structure. NEP89 quenched the two films, and PET-MAD relaxed them, and then, with every mass set to 25 u, melted the middle of the stack at 5000 K, held it at 3200 K for 4.5 ps, cooled it to 1400 K in 9 ps and then to 100 K, and relaxed it. r²SCAN at 500 eV (PAW, Γ point, dipole correction) then relaxed it for up to 12 steps, towards 0.12 eV/Å. Atoms tagged 0 stayed where the potentials put them, and those tagged 2 moved as one body. The undoped stacks' and crystalline oxides' values were calculated beforehand in the DFT code, with the same PAW files. A threshold shift is the vacuum step of a blank, which is the same stack with a layer of HfO₂, less this stack's.", "check_against_measurements": "This method missed its check: for six elements, differences between mean shifts were 0.32 V off, where 0.25 was allowed and predicting no change gives 0.44. That supports a large change's direction, and not its size. The other quantities are unchecked. No measured shift was compared for Ce. No measured shift was compared for Nb.", "limits": "There is no silicon channel, gate metal or fixed charge, and the layer was put at the interface by hand. The potentials have no explicit long-range electrostatics. PET-MAD's energies favour large dipoles more than r²SCAN's do, so it probably exaggerates differences between layers. The slab's free faces can set its gap. The melt's height is fixed by an assumed volume for each oxide, which the added thickness mostly repeats.", "note": "This is one small glass. Its step scatters from glass to glass by 0.6 to 1.2 V, depending on the layer, so only the mean of many is a prediction. A state's shares are as the DFT code divides it among the atoms, and another division would give other shares.", "zero_of_the_shifts": "The blank only adds HfO₂ to HfO₂, which should shift nothing, yet its vacuum step lies 0.26 ± 0.05 V from that of the stack with no layer, for an unknown cause. So the zero of these shifts is unsure by about that much, and those from the blank were mostly more negative than the measured ones.", "threshold_shift_of_all_cells_V": {"mean": -0.477, "standard_error": 0.052, "cells": 123, "mean_from_the_stack_with_no_layer": -0.204}, "r2SCAN": {"vacuum_step_hafnia_less_silica_eV": -0.784, "slab_gap_eV": 1.116, "highest_filled_state_shares": {"O": 0.95, "Si": 0.0, "Hf": 0.05, "Nb": 0.0, "Ce": 0.0}, "lowest_empty_state_shares": {"O": 0.04, "Si": 0.0, "Hf": 0.0, "Nb": 0.0, "Ce": 0.96}, "threshold_shift_V": -0.271, "largest_force_left_eV_per_angstrom": 0.113, "dopants": {"Ce": {"effective_coordination_number": 4.35, "oxygen_bond_angstrom": 2.195, "share_of_its_oxygens_on_Si": 0.4, "share_of_its_oxygens_on_Hf": 0.35}, "Nb": {"effective_coordination_number": 4.32, "oxygen_bond_angstrom": 1.895, "share_of_its_oxygens_on_Si": 0.28, "share_of_its_oxygens_on_Hf": 0.28}}, "Si_O_Si_bridges": 42, "oxygens_on_one_Si": 12, "O_O_bonds": 0}, "structure_from_the_learned_potentials": {"cell_angstrom": [10.5, 10.5, 30.0], "elements": "O Si O O O Si Si Si Si O O Si O O Si O O Si O O O Si O O O O O Si Si Si O O O O O Si O Si O Si O O O Si Si O O O Si Si O O Si O Si O O O O O O Si O O Si O O O O O O Si Hf O O Hf O Hf O Hf O O Hf O Hf O O O O O Hf Hf Hf O O Hf O O O Hf O Hf O Hf O O O O Hf Hf Hf Hf O Hf O O O Hf O O O O O Hf O Hf O O O O Hf O O O O Hf O O O O O Hf O O O O O O O Nb O O O O Ce Ce Nb Nb O O O O O Ce O O O Ce Nb O", "tags": "00010110100001111010110111100011010001011100000110011110100001100101011122221121112222111111222122112222111122111222211221212211111221112122221111111111111111111111111111", "positions_angstrom": [[9.705, 2.914, 5.557], [5.353, 4.503, 6.968], [2.316, 9.972, 6.082], [5.606, 3.936, 10.923], [0.91, 6.389, 7.898], [1.812, 8.514, 11.378], [5.988, 0.484, 11.761], [0.956, 6.766, 6.299], [10.366, 8.394, 15.892], [6.154, 0.969, 8.164], [7.594, 1.298, 5.995], [10.492, 2.656, 8.708], [0.578, 3.699, 7.612], [8.391, 8.101, 10.919], [4.463, 2.787, 11.101], [3.685, 9.511, 14.71], [1.636, 9.963, 10.658], [9.18, 1.547, 6.334], [5.463, 10.239, 10.393], [6.654, 5.392, 6.589], [1.472, 8.437, 15.532], [3.835, 9.816, 13.139], [1.204, 1.643, 9.086], [2.925, 0.639, 12.831], [8.617, 9.925, 12.631], [5.165, 1.82, 12.17], [0.56, 4.41, 11.93], [7.882, 5.614, 7.594], [3.874, 9.891, 6.619], [2.011, 6.292, 9.084], [3.183, 8.61, 12.231], [6.626, 6.225, 10.339], [5.508, 2.968, 6.451], [2.55, 5.646, 12.936], [10.183, 0.298, 5.984], [0.75, 9.684, 6.547], [4.953, 0.424, 5.916], [8.087, 6.873, 9.945], [9.308, 1.839, 7.932], [2.148, 4.747, 11.67], [9.737, 0.23, 10.23], [3.048, 3.343, 11.759], [0.666, 5.363, 5.475], [6.073, 1.426, 6.598], [3.725, 6.947, 6.781], [9.153, 5.271, 6.75], [5.13, 4.514, 8.589], [2.24, 5.0, 10.03], [9.644, 4.443, 11.092], [10.303, 4.247, 6.291], [4.221, 5.457, 6.324], [9.845, 3.302, 9.988], [0.714, 0.122, 9.515], [1.696, 7.406, 10.231], [6.266, 4.768, 9.718], [3.804, 10.355, 8.183], [8.513, 6.737, 13.622], [2.442, 7.147, 5.845], [4.506, 8.368, 6.544], [0.769, 9.697, 8.181], [0.193, 8.203, 6.082], [8.984, 0.627, 11.618], [7.445, 1.118, 11.382], [7.91, 7.113, 8.245], [4.909, 0.551, 9.132], [4.01, 6.939, 15.773], [7.689, 4.542, 8.815], [4.231, 1.927, 9.743], [3.37, 6.848, 8.377], [5.461, 9.94, 12.891], [9.357, 5.871, 10.363], [2.42, 9.797, 15.68], [0.994, 6.352, 24.086], [0.986, 2.35, 22.518], [0.994, 4.876, 22.702], [4.492, 1.098, 24.098], [9.739, 0.932, 20.672], [2.623, 10.039, 19.143], [2.744, 5.202, 24.518], [0.984, 2.06, 20.384], [2.695, 1.004, 20.67], [6.406, 10.323, 16.966], [6.241, 3.762, 22.992], [6.244, 10.45, 24.525], [0.99, 1.095, 24.098], [7.99, 10.129, 22.704], [6.344, 0.969, 20.547], [10.037, 3.313, 14.581], [0.918, 5.706, 19.06], [9.436, 8.987, 14.701], [6.229, 4.653, 19.143], [4.509, 2.021, 20.391], [7.992, 6.351, 24.089], [4.488, 7.599, 22.511], [0.992, 10.13, 22.697], [9.609, 4.789, 19.187], [2.741, 2.392, 24.472], [7.987, 2.352, 22.512], [8.435, 4.028, 12.057], [9.795, 9.883, 19.199], [6.244, 7.641, 24.466], [7.991, 1.1, 24.097], [4.493, 10.126, 22.71], [2.742, 3.76, 22.997], [9.807, 3.484, 20.775], [2.339, 5.116, 16.997], [2.945, 8.75, 20.766], [9.731, 8.711, 20.88], [6.242, 9.013, 22.994], [9.741, 9.016, 22.983], [6.339, 10.037, 19.035], [2.76, 4.756, 19.093], [7.992, 8.705, 18.962], [4.492, 6.346, 24.093], [2.736, 7.644, 24.464], [9.734, 2.396, 24.474], [7.988, 7.601, 22.504], [0.978, 7.217, 20.436], [2.815, 6.21, 20.582], [9.743, 5.207, 24.516], [4.491, 4.875, 22.703], [7.91, 3.449, 18.923], [9.742, 7.647, 24.454], [4.537, 7.371, 20.38], [4.488, 2.348, 22.513], [2.74, 9.012, 22.989], [4.5, 3.437, 18.924], [6.836, 7.636, 16.238], [8.025, 5.985, 18.722], [5.023, 8.353, 18.54], [7.947, 7.348, 20.391], [9.743, 10.452, 24.514], [6.242, 5.2, 24.517], [6.18, 8.742, 20.843], [4.482, 0.458, 19.045], [8.037, 2.049, 20.369], [2.737, 10.45, 24.517], [6.228, 6.157, 20.547], [7.991, 4.879, 22.701], [0.994, 7.601, 22.5], [6.239, 2.393, 24.467], [9.74, 3.764, 22.997], [6.222, 3.467, 20.873], [9.637, 6.213, 20.686], [9.903, 1.685, 16.664], [10.23, 6.78, 15.971], [9.878, 1.675, 12.479], [6.153, 5.303, 17.051], [4.44, 5.985, 18.722], [9.204, 8.149, 12.755], [0.569, 8.148, 12.397], [1.025, 8.583, 19.022], [1.504, 0.519, 15.112], [0.946, 0.62, 18.893], [8.146, 5.905, 15.948], [2.153, 5.91, 15.212], [5.28, 7.018, 17.068], [0.479, 3.106, 16.678], [2.624, 3.517, 20.78], [7.706, 1.494, 14.424], [1.846, 3.284, 15.277], [8.151, 0.68, 18.696], [9.85, 9.342, 17.106], [1.428, 1.94, 13.549], [2.882, 9.922, 17.175], [9.751, 4.468, 17.061], [7.459, 4.278, 14.755], [8.147, 0.179, 16.156], [8.433, 3.066, 13.763], [1.109, 3.192, 18.556]]}, "structure_after_r2SCAN": {"cell_angstrom": [10.5, 10.5, 30.0], "elements": "O Si O O O Si Si Si Si O O Si O O Si O O Si O O O Si O O O O O Si Si Si O O O O O Si O Si O Si O O O Si Si O O O Si Si O O Si O Si O O O O O O Si O O Si O O O O O O Si Hf O O Hf O Hf O Hf O O Hf O Hf O O O O O Hf Hf Hf O O Hf O O O Hf O Hf O Hf O O O O Hf Hf Hf Hf O Hf O O O Hf O O O O O Hf O Hf O O O O Hf O O O O Hf O O O O O Hf O O O O O O O Nb O O O O Ce Ce Nb Nb O O O O O Ce O O O Ce Nb O", "tags": "00010110100001111010110111100011010001011100000110011110100001100101011122221121112222111111222122112222111122111222211221212211111221112122221111111111111111111111111111", "positions_angstrom": [[9.705, 2.914, 5.557], [5.353, 4.503, 6.968], [2.316, 9.972, 6.082], [5.612, 3.94, 10.924], [0.91, 6.389, 7.898], [1.928, 8.512, 11.314], [6.096, 0.441, 11.711], [0.956, 6.766, 6.299], [10.58, 8.177, 15.804], [6.154, 0.969, 8.164], [7.594, 1.298, 5.995], [10.492, 2.656, 8.708], [0.578, 3.699, 7.612], [8.421, 8.124, 10.899], [4.524, 2.749, 11.109], [3.897, 9.209, 14.563], [1.784, 9.975, 10.606], [9.18, 1.547, 6.334], [5.503, 10.225, 10.361], [6.654, 5.392, 6.589], [1.675, 8.173, 15.4], [4.05, 9.617, 13.02], [1.204, 1.643, 9.086], [3.174, 0.465, 12.746], [8.767, 9.872, 12.714], [5.286, 1.783, 12.14], [0.594, 4.428, 11.884], [7.882, 5.614, 7.594], [3.874, 9.891, 6.619], [2.011, 6.292, 9.084], [3.376, 8.484, 12.043], [6.631, 6.23, 10.336], [5.508, 2.968, 6.451], [2.63, 5.551, 12.902], [10.183, 0.298, 5.984], [0.75, 9.684, 6.547], [4.953, 0.424, 5.916], [8.088, 6.889, 9.941], [9.308, 1.839, 7.932], [2.185, 4.677, 11.632], [9.835, 0.153, 10.276], [3.076, 3.26, 11.744], [0.666, 5.363, 5.475], [6.073, 1.426, 6.598], [3.725, 6.947, 6.781], [9.153, 5.271, 6.75], [5.13, 4.514, 8.589], [2.293, 4.993, 10.015], [9.662, 4.446, 11.085], [10.303, 4.247, 6.291], [4.221, 5.457, 6.324], [9.85, 3.312, 9.976], [0.778, 0.11, 9.514], [1.66, 7.406, 10.196], [6.268, 4.773, 9.716], [3.804, 10.355, 8.183], [8.784, 6.588, 13.508], [2.442, 7.147, 5.845], [4.506, 8.368, 6.544], [0.769, 9.697, 8.181], [0.193, 8.203, 6.082], [9.084, 0.547, 11.662], [7.562, 1.029, 11.362], [7.91, 7.113, 8.245], [4.909, 0.551, 9.132], [4.074, 6.632, 15.706], [7.689, 4.542, 8.815], [4.242, 1.915, 9.751], [3.37, 6.848, 8.377], [5.665, 9.834, 12.817], [9.351, 5.878, 10.381], [2.644, 9.515, 15.538], [1.254, 6.037, 23.958], [1.245, 2.035, 22.39], [1.253, 4.56, 22.574], [4.752, 0.783, 23.971], [9.984, 0.625, 20.554], [2.889, 9.751, 19.012], [3.003, 4.887, 24.39], [1.236, 1.747, 20.277], [2.958, 0.69, 20.547], [6.661, 10.076, 16.843], [6.501, 3.446, 22.864], [6.503, 10.135, 24.397], [1.25, 0.78, 23.97], [8.249, 9.814, 22.576], [6.608, 0.663, 20.416], [10.336, 3.404, 14.526], [1.169, 5.452, 18.935], [9.586, 8.748, 14.667], [6.457, 4.346, 19.017], [4.763, 1.721, 20.267], [8.252, 6.036, 23.961], [4.748, 7.284, 22.383], [1.252, 9.815, 22.569], [9.878, 4.501, 19.097], [3.0, 2.077, 24.345], [8.247, 2.037, 22.385], [8.487, 3.958, 12.058], [10.06, 9.608, 19.088], [6.504, 7.326, 24.338], [8.251, 0.785, 23.969], [4.752, 9.811, 22.582], [3.002, 3.445, 22.869], [10.059, 3.172, 20.657], [2.442, 4.714, 16.854], [3.191, 8.445, 20.632], [9.992, 8.401, 20.741], [6.501, 8.698, 22.866], [10.001, 8.701, 22.855], [6.594, 9.749, 18.913], [2.974, 4.453, 19.007], [8.254, 8.434, 18.825], [4.752, 6.031, 23.966], [2.995, 7.329, 24.336], [9.994, 2.081, 24.347], [8.247, 7.286, 22.376], [1.228, 6.94, 20.313], [3.053, 5.894, 20.494], [10.003, 4.891, 24.388], [4.751, 4.56, 22.575], [8.154, 3.191, 18.807], [10.002, 7.332, 24.326], [4.765, 7.068, 20.272], [4.748, 2.033, 22.385], [3.0, 8.697, 22.861], [4.741, 3.152, 18.8], [6.935, 7.381, 16.145], [8.306, 5.73, 18.547], [5.207, 8.08, 18.419], [8.198, 7.068, 20.258], [10.003, 10.137, 24.386], [6.502, 4.885, 24.389], [6.435, 8.434, 20.697], [4.742, 0.185, 18.905], [8.29, 1.764, 20.245], [2.997, 10.134, 24.389], [6.477, 5.859, 20.374], [8.251, 4.564, 22.573], [1.254, 7.286, 22.372], [6.498, 2.077, 24.34], [10.0, 3.448, 22.87], [6.469, 3.155, 20.736], [9.876, 5.912, 20.567], [10.246, 1.477, 16.462], [10.463, 6.564, 15.93], [9.99, 1.632, 12.475], [6.337, 5.052, 16.968], [4.61, 5.705, 18.593], [9.344, 8.057, 12.686], [0.722, 8.214, 12.381], [1.286, 8.302, 18.89], [1.71, 0.196, 14.927], [1.213, 0.341, 18.771], [8.354, 5.714, 16.046], [2.209, 5.694, 15.127], [5.393, 6.742, 16.968], [0.767, 2.928, 16.567], [2.878, 3.204, 20.651], [7.991, 1.48, 14.455], [2.132, 2.939, 15.135], [8.415, 0.422, 18.546], [10.127, 9.144, 17.007], [1.636, 1.706, 13.465], [3.112, 9.656, 17.025], [9.978, 4.233, 16.985], [7.675, 4.21, 14.736], [8.396, 0.01, 16.065], [8.709, 3.033, 13.76], [1.308, 2.928, 18.474]]}, "run_times": ["melt and quench of 2 cells with the learned potential PET-MAD, 64 runs (170 atoms): 2,594 to 6,460 s each on 4 vCPUs (AMD EPYC, Intel Xeon).", "r²SCAN relaxation, 128 runs (170 atoms): 470 to 13,228 s each on 16 vCPUs (AMD EPYC, Intel Xeon).", "HSE06 single point, 4 runs (170 atoms): 803 to 1,091 s each on 16 vCPUs (AMD EPYC)."]}